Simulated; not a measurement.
{"formula": "Mg2PtZn3", "space_group": "R-3m", "property": "Bader charges", "method": {"name": "r²SCAN, with Bader's analysis of the density", "program": "our DFT code", "known_error": "In our tests on over 100 crystals, our DFT code's and VASP's mean charges of an element differed by 0.01 e in the median, and by about 0.3 e at most, in perchlorates, where our DFT code's match a calculation with all the electrons."}, "notes": ["A Bader charge is not an oxidation state: in a salt it's usually smaller, and in an alloy it also counts how the atoms share the space.", "Our own script averages the atoms' charges, and gives any maximum of the density on a bond between two like atoms of a non-metal or metalloid to those atoms.", "Electrons between the atoms, as in an electride, count as an atom's unless the density has a maximum there.", "The values leave out spin–orbit coupling."], "values": {"mean_charges_e": {"Mg": 1.58, "Pt": -2.11, "Zn": -0.35}, "mean_basin_volumes_Å3": {"Mg": 6.4, "Pt": 29.6, "Zn": 17.7}}, "structure": {"cell": {"a": 5.077, "c": 12.81}, "sites": [["Mg", "6c", 0, 0, 0.3712], ["Pt", "3a", 0, 0, 0], ["Zn", "9d", 0.5, 0, 0.5]], "relaxed_in": "r²SCAN", "starting_structure": "a calculated one from the Alexandria database"}, "ground_state": {"method": "r²SCAN", "program": "our DFT code", "energy_above_hull_meV_per_atom": 0, "magnetic_order": "none"}, "notes_on_the_results": {"notes": ["The remaining notes are on the crystal's structure and ground state.", "The crystal's relaxation began in space group C2/m with 6 atoms in the primitive cell, and ended within 0.03 Å of the higher symmetry of space group R-3m."]}, "run_times": {"this_property": ["Our DFT code, r²SCAN single point with Bader charges (6 atoms, 945 k-points): 33 s on 4 vCPUs (AMD EPYC)."]}}